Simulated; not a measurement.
{"formula": "MgHg4S5", "space_group": "I-4m2", "property": "Seebeck coefficient against doping and temperature", "of": {"carriers": "electrons"}, "method": {"name": "Boltzmann equation at a constant relaxation time, on HSE06's bands with spin–orbit coupling", "program": "The DFT code and BoltzTraP2 26.3.1", "known_error": "In our tests on 16 doped crystals with gaps under 1 eV in r²SCAN, it missed 66 measured coefficients by 20 μV/K in the median, and nine in ten by under 70. Our tests had bands that were fitted to HSE06's levels at fewer k-points. Our checks add no k-points between the lines that a note describes, so a value can occasionally be off by several times what they show, above all where many bands cross near an edge, as in a supercell."}, "notes": ["Each mass is that of one parabolic band with as many electrons and the same conductivity or Seebeck coefficient.", "The values without an axis are for grains of all orientations side by side.", "While one sign of carrier conducts, the coefficient depends on how the relaxation time changes with energy, and not on its length. The second set of values has scattering in proportion to the density of states, which in doped crystals missed measurements by more, nearly always falling short, and sometimes had the wrong sign.", "The highest power factor is sought among the dopings of 10¹⁷ to 10²¹ per cm³ that give the coefficient the carriers' own sign, and leave the Fermi level within 0.5 eV of the gap.", "Doping only moves the Fermi level in the static crystal's bands, which is crude at 10²¹ per cm³. Phonon drag and polarons are left out, and whether the crystal can be so doped or so heated isn't calculated."], "caution": "Some of these results are doubtful; see the notes after them.", "structure": {"cell": {"a": 4.144, "c": 29.047}, "sites": [["Mg", "2a", 0, 0, 0], ["Hg", "4e", 0, 0, 0.1988], ["Hg", "4e", 0, 0, 0.4037], ["S", "2c", 0, 0.5, 0.25], ["S", "4f", 0, 0.5, 0.0448], ["S", "4f", 0, 0.5, 0.6476]], "relaxed_in": "r²SCAN+rVV10", "starting_structure": "a calculated one, made by putting other elements into a structure from the Materials Project or the Crystallography Open Database and relaxing it with the learned potential PET-OMat"}, "values": {"net_doping_per_cm3": [1e+18, 1e+19, 1e+20, 1e+21], "seebeck_coefficient_microvolt_per_K": {"300 K": [-221, -76, -22, null], "600 K": [-313, -139, -43, null], "900 K": [-368, -187, -64, null]}, "seebeck_coefficient_with_scattering_by_density_of_states_microvolt_per_K": {"300 K": [-172, -40, -1, null], "600 K": [-254, -85, -3, null], "900 K": [-304, -124, -9, null]}, "seebeck_coefficient_by_axis_microvolt_per_K": {"a": {"300 K": [-221, -76, -23, null], "600 K": [-313, -140, -47, null], "900 K": [-369, -189, -71, null]}, "c": {"300 K": [-221, -76, -19, null], "600 K": [-312, -138, -34, null], "900 K": [-367, -184, -45, null]}}, "conductivity_over_relaxation_time_1e18_per_ohm_m_s": {"300 K": [0.23, 2.0, 12, null], "600 K": [0.2, 1.8, 12, null], "900 K": [0.18, 1.7, 11, null]}, "conductivity_over_relaxation_time_by_axis_1e18_per_ohm_m_s": {"a": {"300 K": [0.24, 2.1, 13, null], "600 K": [0.21, 1.9, 13, null], "900 K": [0.19, 1.8, 13, null]}, "c": {"300 K": [0.2, 1.7, 10, null], "600 K": [0.18, 1.6, 9.9, null], "900 K": [0.16, 1.5, 9.2, null]}}, "undoped_seebeck_coefficient_microvolt_per_K": {"600 K": -612, "900 K": -405}, "undoped_seebeck_coefficient_with_scattering_by_density_of_states_microvolt_per_K": {"600 K": -767, "900 K": -500}, "undoped_seebeck_coefficient_by_axis_microvolt_per_K": {"a": {"600 K": -562, "900 K": -366}, "c": {"600 K": -744, "900 K": -508}}, "undoped_conductivity_over_relaxation_time_1e18_per_ohm_m_s": {"600 K": 0.00054, "900 K": 0.02}, "undoped_conductivity_over_relaxation_time_by_axis_1e18_per_ohm_m_s": {"a": {"600 K": 0.00058, "900 K": 0.022}, "c": {"600 K": 0.00044, "900 K": 0.016}}, "undoped_carriers_of_each_sign_per_cm3": {"600 K": 2300000000000000.0, "900 K": 9.8e+16}, "fermi_level_above_the_conduction_band_bottom_eV": {"300 K": [0.01, 0.13, 0.47, null], "600 K": [-0.05, 0.11, 0.46, null], "900 K": [-0.14, 0.07, 0.44, null]}, "conductivity_mass_in_electron_masses": {"300 K": [0.13, 0.14, 0.23, null], "600 K": [0.14, 0.15, 0.24, null], "900 K": [0.16, 0.17, 0.25, null]}, "seebeck_mass_in_electron_masses": {"300 K": [0.11, 0.12, 0.16, null], "600 K": [0.12, 0.13, 0.16, null], "900 K": [0.13, 0.13, 0.16, null]}, "highest_power_factor_over_relaxation_time_1e10_W_per_m_K2_s": {"300 K": 1.3, "600 K": 3.6, "900 K": 6.3}, "doping_at_that_power_factor_per_cm3": {"300 K": 4e+18, "600 K": 1e+19, "900 K": 2e+19}, "seebeck_coefficient_at_that_power_factor_microvolt_per_K": {"300 K": -131, "600 K": -134, "900 K": -139}, "gap_of_these_bands_eV": 0.94}, "ground_state": {"method": "r²SCAN+rVV10", "program": "dft", "energy_above_hull_meV_per_atom": 50, "magnetic_order": "none"}, "notes_on_the_results": {"notes": ["HSE06's levels were calculated at every k-point. A rough fit to them, from r²SCAN's bands, served only to choose the first of those k-points.", "The bands have a gap of 0.94 eV, against a gap of 0.36 eV in r²SCAN with spin–orbit coupling.", "The sums count the calculated bands' states within 1.2 eV of the band edges, with BoltzTraP2's limit on the Fermi function's argument (fd._FD_XMAX) set to 60. For the second set, our script finds the mean squared velocity at each energy in bins of 0.005 meV, on up to eight randomly shifted k-meshes.", "BoltzTraP2 interpolated the bands from 182 k-points that symmetry leaves distinct, and misses further points near the edges by about 3 meV. The crystal's lattice planes lie up to 14.5 Å apart, so each k-point near a band edge was put on a line of 12 across the zone, at right angles to those planes. As a check, the sums were repeated with lines of half as many, and with a Fourier series that is smoother from one line to the next, each time with other random shifts. That changes the given tables of Seebeck coefficients and conductivities by 1% or less, with a coefficient's size taken as at least 86 μV/K and at most 500.", "The undoped values hang on the gap, and the coefficient above all on the assumption that electrons and holes have the same relaxation time. At 600 and 900 K they hold only for a perfect crystal, since a real one's defects can outnumber so few carriers. At 300 K so few carriers cross the gap that they aren't given.", "A null Seebeck coefficient at one doping is where the Fermi level would lie over 0.5 eV beyond the gap, which wasn't calculated.", "The remaining notes are on the crystal's structure and ground state.", "In r²SCAN+rVV10, a gap as narrow as this crystal's is often half the real one, or less."]}, "run_times": {"this_property": ["r²SCAN single point, 2 runs (10 atoms): 4 s (49 k-points) and 10 s (243 k-points) on 4 vCPUs (AMD EPYC 9R45).", "r²SCAN single point with band energies, 2 runs (10 atoms, 128 k-points): 8 s (bands at 3 k-points) and 31 s (bands at 74 k-points) on 4 vCPUs.", "r²SCAN+SOC single point with band energies, 7 runs (10 atoms, 81 k-points): from 11 s (bands at 5 k-points) to 55 s (bands at 55 k-points) on 16 vCPUs (AMD EPYC), summing to 3.1 min.", "Gaussian-process model of a hybrid's correction to the bands, 3 runs: 1 to 2 s each on 4 vCPUs (AMD EPYC), summing to 4 s.", "HSE06+SOC single point with band energies, 6 runs (10 atoms, 25 k-points, light settings): from 4.0 min (bands at 8 k-points) to 25 min (bands at 89 k-points) on 16 vCPUs, summing to 67 min.", "BoltzTraP2, band interpolation and Boltzmann transport, 3 runs (10 atoms, 14 bands): from 13 s (133 irreducible k-points) to 14 s (182 irreducible k-points) on 4 vCPUs (Intel Xeon), summing to 41 s.", "Together these used 19 vCPU-hours."]}}